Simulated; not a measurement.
{"series": "Groups on a site of S, in monolayer GaS", "what_changes": "what is put in", "about": "These values are gathered from the members' own records, and the series may have further members that aren't given here. A pair of members is compared in the methods that have both. The methods disagree on it if two put it in opposite orders, each by more than any stated margin, and it's otherwise too close to tell if one is within that margin. Signs are counted likewise. A percentage is null where the mean size is within the margin. Agreement between methods doesn't show that they're right.", "quantities": [{"quantity": "the neutral defect's formation energy, with every element from its own phase, in eV", "methods_and_checks": ["Plane-wave DFT, of single defects or pairs in free-standing monolayers, in cells of 72 to 252 sites at Γ, with no spin–orbit coupling. Each charge's lowest shape and spin was searched for, and charged cells are corrected to a lone defect. HSE06, r²SCAN+rVV10 and rev-vdW-DF2 are relaxed on their own lattices. The screened hybrid, whose exact exchange follows the sheet's screening, is a single point on HSE06's structure. X_Y is X on a site of Y, v a vacancy, ad an adatom and i an interstitial. The levels missed their lab check, by about 15% of the gap against 12 that were measured on substrates, and ordered those no better than chance. HSE06's type of doping was right in 24 of 26 cases. No formation energy was checked against a measurement."], "members": [{"member": "CH_S", "HSE06": 3.25, "r²SCAN+rVV10": 3.15, "rev-vdW-DF2": 3.02}, {"member": "NH_S", "HSE06": 0.42, "r²SCAN+rVV10": 0.22, "rev-vdW-DF2": 0.29}, {"member": "OH_S", "HSE06": -0.07, "r²SCAN+rVV10": -0.22, "rev-vdW-DF2": -0.36}, {"member": "CO_S", "HSE06": 1.98, "r²SCAN+rVV10": 1.84, "rev-vdW-DF2": 1.61}, {"member": "N₂_S", "note": "At the charge 0, r²SCAN+rVV10 has another shape or spin than HSE06, and rev-vdW-DF2 starts from that. In that shape the group has parted. At the charge 0 the same atoms were 0.9 eV lower as another defect, in HSE06, which isn't counted.", "HSE06": 3.95, "r²SCAN+rVV10": 3.54, "rev-vdW-DF2": 3.58}, {"member": "NO_S", "HSE06": 0.29, "r²SCAN+rVV10": -0.31, "rev-vdW-DF2": -0.19}, {"member": "O₂_S", "HSE06": -3.58, "r²SCAN+rVV10": -4.05, "rev-vdW-DF2": -3.86}], "agreement": {"margin": 0.1, "all methods": {"on_each_member's_sign": {"agree": 5, "disagree": 1, "too_close_to_tell": 1}, "on_each_pair's_order": {"agree": 20, "disagree": 0, "too_close_to_tell": 1}}, "r²SCAN+rVV10 against HSE06": {"on_each_member's_sign": {"agree": 5, "disagree": 1, "too_close_to_tell": 1}, "on_each_pair's_order": {"agree": 20, "disagree": 0, "too_close_to_tell": 1}, "mean_difference": -0.296, "mean_absolute_difference_as_percent_of_the_mean_size": 15.3, "mean_absolute_difference_in_changes_between_members_as_percent_of_their_mean_size": 7.8}, "rev-vdW-DF2 against HSE06": {"on_each_member's_sign": {"agree": 5, "disagree": 1, "too_close_to_tell": 1}, "on_each_pair's_order": {"agree": 21, "disagree": 0}, "mean_difference": -0.307, "mean_absolute_difference_as_percent_of_the_mean_size": 15.9, "mean_absolute_difference_in_changes_between_members_as_percent_of_their_mean_size": 4.6}}}, {"quantity": "the (+1/0) level, in eV above the middle of each method's own gap", "methods_and_checks": ["Plane-wave DFT, of single defects or pairs in free-standing monolayers, in cells of 72 to 252 sites at Γ, with no spin–orbit coupling. Each charge's lowest shape and spin was searched for, and charged cells are corrected to a lone defect. HSE06, r²SCAN+rVV10 and rev-vdW-DF2 are relaxed on their own lattices. The screened hybrid, whose exact exchange follows the sheet's screening, is a single point on HSE06's structure. X_Y is X on a site of Y, v a vacancy, ad an adatom and i an interstitial. The levels missed their lab check, by about 15% of the gap against 12 that were measured on substrates, and ordered those no better than chance. HSE06's type of doping was right in 24 of 26 cases. No formation energy was checked against a measurement."], "members": [{"member": "CH_S", "note": "HSE06's gap is 3.24 eV.", "HSE06": -0.93, "screened hybrid": -1.1, "r²SCAN+rVV10": -1.27, "rev-vdW-DF2": -1.15}, {"member": "NH_S", "note": "No such level was found in or near the gap."}, {"member": "OH_S", "note": "HSE06's gap is 3.24 eV.", "HSE06": 0.37, "screened hybrid": 0.32, "r²SCAN+rVV10": 0.3, "rev-vdW-DF2": 0.29}, {"member": "CO_S", "note": "HSE06's gap is 3.24 eV. At the charge +1, r²SCAN+rVV10 has another shape or spin than HSE06, and rev-vdW-DF2 starts from that.", "HSE06": -1.05, "screened hybrid": -1.13, "r²SCAN+rVV10": -1.1, "rev-vdW-DF2": -0.98}, {"member": "N₂_S", "note": "HSE06's gap is 3.24 eV. At the charge 0, r²SCAN+rVV10 has another shape or spin than HSE06, and rev-vdW-DF2 starts from that. In that shape the group has parted. At the charge +1 the same atoms were 0.4 eV lower as another defect, in HSE06, which isn't counted. At the charge 0 the same atoms were 0.9 eV lower as another defect, in HSE06, which isn't counted.", "HSE06": -0.56, "screened hybrid": -0.57}, {"member": "NO_S", "note": "HSE06's gap is 3.24 eV.", "HSE06": -1.0, "screened hybrid": -1.18, "r²SCAN+rVV10": -1.42, "rev-vdW-DF2": -1.27}, {"member": "O₂_S", "note": "No such level was found in or near the gap."}]}, {"quantity": "the (0/-1) level, in eV above the middle of each method's own gap", "methods_and_checks": ["Plane-wave DFT, of single defects or pairs in free-standing monolayers, in cells of 72 to 252 sites at Γ, with no spin–orbit coupling. Each charge's lowest shape and spin was searched for, and charged cells are corrected to a lone defect. HSE06, r²SCAN+rVV10 and rev-vdW-DF2 are relaxed on their own lattices. The screened hybrid, whose exact exchange follows the sheet's screening, is a single point on HSE06's structure. X_Y is X on a site of Y, v a vacancy, ad an adatom and i an interstitial. The levels missed their lab check, by about 15% of the gap against 12 that were measured on substrates, and ordered those no better than chance. HSE06's type of doping was right in 24 of 26 cases. No formation energy was checked against a measurement."], "members": [{"member": "CH_S", "note": "HSE06's gap is 3.24 eV.", "HSE06": -0.69, "screened hybrid": -0.68, "r²SCAN+rVV10": -0.72, "rev-vdW-DF2": -0.61}, {"member": "NH_S", "note": "No such level was found in or near the gap."}, {"member": "OH_S", "note": "HSE06's gap is 3.24 eV. In HSE06 at the charge -1 the group has parted, so this level includes breaking its bond.", "HSE06": 0.59, "screened hybrid": 0.52, "r²SCAN+rVV10": 0.34, "rev-vdW-DF2": 0.49}, {"member": "CO_S", "note": "HSE06's gap is 3.24 eV.", "HSE06": 0.93, "screened hybrid": 0.96, "r²SCAN+rVV10": 0.71, "rev-vdW-DF2": 0.66}, {"member": "N₂_S", "note": "HSE06's gap is 3.24 eV. In HSE06 at the charge -1 the group has parted, so this level includes breaking its bond. At the charge 0, r²SCAN+rVV10 has another shape or spin than HSE06, and rev-vdW-DF2 starts from that. In that shape the group has parted. At the charge 0 the same atoms were 0.9 eV lower as another defect, in HSE06, which isn't counted.", "HSE06": 0.64, "screened hybrid": 0.43, "r²SCAN+rVV10": 0.36, "rev-vdW-DF2": 0.48}, {"member": "NO_S", "note": "HSE06's gap is 3.24 eV.", "HSE06": -0.46, "screened hybrid": -0.45, "r²SCAN+rVV10": -0.46, "rev-vdW-DF2": -0.38}, {"member": "O₂_S", "note": "HSE06's gap is 3.24 eV.", "HSE06": 1.8, "screened hybrid": 1.83, "r²SCAN+rVV10": 1.64, "rev-vdW-DF2": 1.38}], "agreement": {"margin": 0.1, "all methods": {"on_each_member's_sign": {"agree": 6, "disagree": 0}, "on_each_pair's_order": {"agree": 14, "disagree": 0, "too_close_to_tell": 1}}, "screened hybrid against HSE06": {"on_each_member's_sign": {"agree": 6, "disagree": 0}, "on_each_pair's_order": {"agree": 14, "disagree": 0, "too_close_to_tell": 1}, "mean_difference": -0.0333, "mean_absolute_difference_as_percent_of_the_mean_size": 7.0, "mean_absolute_difference_in_changes_between_members_as_percent_of_their_mean_size": 9.0}, "r²SCAN+rVV10 against HSE06": {"on_each_member's_sign": {"agree": 6, "disagree": 0}, "on_each_pair's_order": {"agree": 14, "disagree": 0, "too_close_to_tell": 1}, "mean_difference": -0.157, "mean_absolute_difference_as_percent_of_the_mean_size": 18.4, "mean_absolute_difference_in_changes_between_members_as_percent_of_their_mean_size": 12.7}, "rev-vdW-DF2 against HSE06": {"on_each_member's_sign": {"agree": 6, "disagree": 0}, "on_each_pair's_order": {"agree": 14, "disagree": 0, "too_close_to_tell": 1}, "mean_difference": -0.132, "mean_absolute_difference_as_percent_of_the_mean_size": 21.7, "mean_absolute_difference_in_changes_between_members_as_percent_of_their_mean_size": 21.7}}}]}